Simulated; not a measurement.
{"formula": "WB4", "space_group": "P6_3/mmc", "property": "the elastic constants, and the bulk, shear and Young's moduli", "method": {"name": "small strains, starting from the crystal as relaxed in SCAN", "program": "VASP 6.6.1", "run_in": "SCAN", "as_run": ["VASP strained the relaxed crystal, in SCAN."], "in_general": "The cell is strained slightly along each independent direction, its atoms are relaxed, and the elastic constants are read from the stresses, in the ground state's own method and magnetic order. The moduli are Hill's means for a dense polycrystal at 0 K. They say how a perfect crystal gives at first, and nothing of when it yields or breaks. Our DFT code, VASP or ABINIT gives the forces and stresses, and our own scripts fit the constants to them. Outside our DFT code they also relax the atoms, and they correct VASP's stress for its cutoff.", "caveats": ["Two compounds called WB₄ have this group. This is the stoichiometric one, made under high pressure, and a model of the usual one, which is about WB₄.₂, is calculated apart."]}, "notes": ["VASP strained the relaxed crystal, in SCAN."], "structure": {"cell": {"a": 2.939, "c": 10.926}, "sites": [["W", "2c", "1/3", "2/3", 0.25], ["B", "4f", "1/3", "2/3", 0.0455], ["B", "4f", "1/3", "2/3", 0.6114]], "relaxed_in": "SCAN", "starting_structure": "a calculated one from the Open Quantum Materials Database"}, "values": {"bulk_modulus_in_GPa": 310, "shear_modulus_in_GPa": 218, "Young's_modulus_in_GPa": 530}, "notes_on_the_results": {"notes": ["Elastic constants in GPa (atoms relaxed under strains of about 2%, x along a and y in the plane of a and b): C₁₁ = 579, C₁₂ = 127, C₁₃ = 109, C₃₃ = 1020, C₄₄ = 157.", "A polycrystal, by Hill's mean: bulk modulus 310 GPa, shear modulus 218 GPa, Young's modulus 530 GPa, Poisson's ratio 0.22."]}, "run_times": {"this_calculation": ["The learned potential PET-OMat, finite-difference Hessian to precondition DFT's relaxation, 4 runs (10 atoms): 11 to 12 s each on 4 vCPUs (AMD EPYC), summing to 45 s.", "VASP, SCAN relaxation in a fixed cell for the elastic constants, 2 runs (10 atoms, 2,400 k-points, 3 steps): 2.9 to 5.8 min each on 16 vCPUs (AMD EPYC).", "VASP, SCAN relaxation in a fixed cell for the elastic constants, 2 runs (10 atoms, 2,400 k-points): 10 min (4 steps) and 27 min (9 steps) on 32 vCPUs (AMD EPYC).", "Together these used 22 vCPU-hours."]}}